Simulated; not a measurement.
{"formula": "KMnPaO5", "space_group": "C2/c", "property": "magnetic ordering temperature, exchange couplings and magnons", "method": {"name": "r²SCAN+U (U = 1.7 eV on Mn) fit to collinear orders' energies, with a classical Monte Carlo", "program": "The DFT code and UppASD 6.0.2", "known_error": "On oxides and fluorides with a U it was mostly too low, and came within a quarter of the measured ordering temperature for 7 of 9 in our first test but only 1 of 11 in a second, where it gave 0.1 to 2 times the measured one, and it was far too high for a ferromagnetic iodide."}, "notes": ["The couplings are from the energies of collinear orders, with the relaxed crystal held. 19 runs were made, in cells of up to 32 atoms. The k-meshes have 32 to 84 points.", "The Curie–Weiss temperature is much rougher than an ordering temperature, and can have the wrong sign where couplings compete.", "A coupling's neighbours are the number of such pairs that an atom of its first site has, on average.", "With the same couplings, quantum spins S would have mean-field and Curie–Weiss temperatures (S + 1)/S times as large as these classical ones.", "With a U the couplings and magnons may still be too strong. Classical spins order too low, which can hide that in the temperature.", "The values leave out spin–orbit coupling.", "The remaining notes are on the crystal's structure and ground state.", "Few compounds of Pa have been made, so a missing competing phase is likelier than usual.", "In our tests on oxides, the gap in r²SCAN with a U missed measured ones by 0.5 eV on average, and was about as often too wide as too narrow.", "r²SCAN+U can choose the wrong magnetic order, or give one to a crystal that really has none."], "values": {"curie_temperature_K": 11, "mean_field_temperature_K": 15, "curie_weiss_temperature_K": 15, "model_keeps_the_order": true, "magnon_bandwidth_meV": 5.0, "spin_wave_stiffness_meV_Å2": 11, "exchange_stiffness_pJ_per_m": 0.1, "mean_spins_with_what_they_induce_μB": {"Mn": 3.0}, "chief_couplings": [{"pair": "Mn–Mn", "distance_Å": 4.29, "neighbours": 2, "J_meV": 0.57}, {"pair": "Mn–Mn", "distance_Å": 5.39, "neighbours": 2, "J_meV": 0.23}, {"pair": "Mn–Mn", "distance_Å": 6.2, "neighbours": 4, "J_meV": 0.02}, {"pair": "Mn–Mn", "distance_Å": 6.57, "neighbours": 2, "J_meV": -0.03}, {"pair": "Mn–Mn", "distance_Å": 7.31, "neighbours": 2, "J_meV": 0.03}, {"pair": "Mn–Mn", "distance_Å": 7.48, "neighbours": 2, "J_meV": 1.09}, {"pair": "Mn–Mn", "distance_Å": 8.15, "neighbours": 2, "J_meV": 0.04}]}, "structure": {"cell": {"a": 7.313, "b": 10.019, "c": 7.911, "beta": 115.41}, "sites": [["K", "4e", 0, 0.3325, 0.25], ["Mn", "4e", 0, 0.683, 0.25], ["Pa", "4a", 0, 0, 0], ["O", "4e", 0, 0.0752, 0.25], ["O", "8f", 0.0839, 0.2005, 0.6273], ["O", "8f", 0.1835, 0.4359, 0.8908]], "relaxed_in": "r²SCAN+U (U = 1.7 eV on Mn)", "starting_structure": "a calculated one from the Alexandria database"}, "ground_state": {"method": "r²SCAN+U", "program": "dft", "energy_above_hull_meV_per_atom": 189, "magnetic_order": "ferromagnetic"}, "notes_on_the_results": {"notes": ["They are fitted to E = −Σ J e·e over pairs of unit vectors, so a positive J favours parallel spins. There are 8 couplings, out to 8.1 Å, which take in those of longer bonds. Of the couplings, 1 is too small to tell from none, and taken as none. The fit has no separate term for one bond within that reach, at 7.60 Å, so its coupling is either missing or taken in by others. The fit misses the energies by 0.02 meV per spin, where those energies span 3.7 meV per spin. With only 7 of the couplings it misses by 0.05, so the others may be standing in for something else, and the results are rough.", "All of one atom's couplings add up to: Mn +3.96 meV.", "In the model this order is stable against every small turn, so no spiral, canting or other order lies lower.", "The magnons are from linear spin-wave theory without anisotropy. Their stiffness is the geometric mean of three principal values that run from 5.2 to 17 meV Å²."]}, "run_times": {"this_property": ["r²SCAN+U single point, 19 runs (spin-polarised): from 34 s (16 atoms, 84 k-points) to 2.7 min (32 atoms, 40 k-points) on 16 vCPUs (Intel Xeon), summing to 22 min.", "UppASD, classical Heisenberg Monte Carlo temperature scan with the model's ground state and spin waves (2 spins and 16 couplings per cell, supercells of some thousands of spins): 46 s on 16 vCPUs (AMD EPYC).", "Together these used 6.0 vCPU-hours."]}}